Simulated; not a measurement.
{"formula": "MgFeB4", "space_group": "Pbam", "property": "orbital make-up of the electronic states", "method": {"name": "r²SCAN, with Löwdin's projections of the states", "program": "our DFT code", "known_error": "In our tests on 61 crystals, our DFT code and VASP agreed within 0.05 eV on a centre and 1 point on a share nine times in ten, but another choice of orbitals often changes a share by 10 to 60% of itself, and typically moves a centre by 0.1 eV, or by 0.3 for an early metal's d and 0.7 for a metal's p."}, "notes": ["Our DFT code projects the states on free atoms' orbitals, made orthogonal by Löwdin's method, and our own script averages over energy, so counts and shares are approximate.", "A shell's centre is the mean energy of the middle 80% of its filled states, over all its element's atoms, and its marks are the means around their 10% and 90% points. Its count includes its share of the bonds, so a formally empty shell has one too.", "Energies are from the Fermi level, and states are counted down to −12 eV, or −17 for B 2p. A shell may have gaps between its marks, so its centre is a mean and needn't be a level. Weight in a distant band can pull a mark far out, and the centre too.", "Densities of states are of both spins, and are converged to about 5%, except beside narrow peaks and in dips. Those at the Fermi level are averaged over about 0.1 eV, so beside a steep edge they take in its tail.", "The rest of the states lies in shells that aren't named, such as most elements' outer s, or in no orbital, as between the atoms. Most metals' empty p shells aren't projected on, so their neighbours' counts and shares take in part of that weight.", "The remaining notes are on the crystal's structure and ground state.", "r²SCAN can give a metal moments that are too large, or that the real one lacks, and can choose the wrong order."], "values": {"filled_shells": {"Fe 3d": {"electrons_per_atom": 6.8, "centre_eV": -2.71, "lower_mark_eV": -5.9, "upper_mark_eV": -0.9}, "B 2p": {"electrons_per_atom": 2.8, "centre_eV": -4.95, "lower_mark_eV": -10.1, "upper_mark_eV": -1.6}}, "states_at_the_fermi_level_per_eV_per_atom": 0.015, "mean_states_per_eV_per_atom_in_ranges_from_the_fermi_level": {"−1.5 to 0 eV": 0.29, "−0.3 to 0 eV": 0.009, "0 to 0.3 eV": 0.2, "0 to 1.5 eV": 0.28}, "shares_at_the_fermi_level_percent": {"Fe 3d": 68, "B 2p": 28, "the rest": 3}, "states_at_the_fermi_level_per_eV_per_atom_of_its_element": {"Fe 3d": 0.061, "B 2p": 0.006}}, "structure": {"cell": {"a": 5.78, "b": 11.109, "c": 3.167}, "sites": [["Mg", "4g", 0.1259, 0.1506, 0], ["Fe", "4g", 0.1307, 0.4156, 0], ["B", "4h", 0.0217, 0.6944, 0.5], ["B", "4h", 0.1148, 0.5491, 0.5], ["B", "4h", 0.1348, 0.9693, 0.5], ["B", "4h", 0.2131, 0.8157, 0.5]], "relaxed_in": "r²SCAN", "starting_structure": "a calculated one from the Open Quantum Materials Database"}, "ground_state": {"method": "r²SCAN", "program": "our DFT code", "energy_above_hull_meV_per_atom": 0, "magnetic_order": "antiferromagnetic"}, "notes_on_the_results": {"notes": ["Within 1.5 eV of the Fermi level the density of states, per eV and atom and averaged over about 0.1 eV, is highest (0.49) at −1.05 eV. Within 1.5 eV of the Fermi level it is lowest (0.008) at −0.10 eV."]}, "run_times": {"this_property": ["Our DFT code, r²SCAN single point with density of states (48 atoms, 144 k-points, 792-point k-mesh for the density of states, spin-polarised): 3.2 min on 16 vCPUs (AMD EPYC)."]}}